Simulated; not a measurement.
{"film": "amorphous In–Ga–Zn oxide (In:Ga:Zn = 4:1:1)", "defect": "one H in an oxygen vacancy", "method": "Plane-wave PAW DFT in VASP 6.6.1, with the potentials In_d, Ga_d_GW, Zn, O and H, at 450 eV, in a periodic amorphous cell of about 72 metal atoms, made self-consistent at the one k-point (¼, ¼, ¼). Each run begins with a rough one in PBEsol, which in a charged cell gives a BRMIX warning, as it starts from neutral atoms. Every run is a single point at a structure that r²SCAN relaxed in our DFT code, in a cell that a learned potential had quenched. A defect's structure is a minimum from a search about one site. It needn't be the lowest there, nor its charge the stable one. The cell has one defect for about 100 O, and a uniform background cancels any charge. Its O are matched to the perfect film's by the least movement, which also names any vacant site, and a distance from the defect is from the nearest of that site and its H. r²SCAN and LAK are meta-GGAs, and HSE06 is a screened hybrid. A quadrupole coupling, as NMR sees it, is C_Q = eQV_zz/h, where V_zz is the largest principal value in size of the electric field gradient at the nucleus, with the atoms at rest and no spin. η is that tensor's asymmetry, from 0 to 1, and near 1 the sign of C_Q means little. Q is 2.85783 for ²H, −25.58 for ¹⁷O, 772 for ¹¹⁵In, 107 for ⁷¹Ga and 122 for ⁶⁷Zn, in mb (Pyykkö, Mol. Phys. 116, 1328, 2018), the last good to 8%. The cores are frozen, so their polarisation is left out. The atoms described are any H, any hydroxyl's O, the nearest metal to any H on metal and, where electrons are trapped, the nearby metal or pair of metals whose spheres gain most s electrons in r²SCAN. Beside an H, those must also match the metals that hold the electrons in our DFT code. If that leaves no O or no metal, the most changed one is added, which is that within 4 Å whose 1s level the defect moves most, up or down. In, Ga and Zn count as bonded to O within 2.65, 2.35 and 2.5 Å, and to H within 2.45, 2.2 and 2.25, and H to O within 1.3.", "film's_making": "The film is modelled by 7 cubic, periodic and stoichiometric cells of 174 atoms, with no surface and no hydrogen of their own. A learned potential cooled each from a melt, at 10 K/ps from 1,900 to 700 K, at no pressure. 1 more of this film's cells was dropped for beginning to crystallise. r²SCAN relaxed the cells to zero pressure, though a cube keeps a shear stress of about 1 GPa, and aged them: it put a vacancy (neutral, and +2) or a proton at each O, or a hydride beside each metal atom, relaxed, undid that and relaxed again, and kept any form that was over 0.04 eV lower with no O–O or metal–metal bond. A wider search can still find lower ones. A sputtered or ALD film isn't made so, and its structure may differ.", "known_errors": "Against PySCF's r²SCAN with all electrons in 11 small molecules, the gradients at In, Ga and Zn were on average 10 to 12% too small with the usual potentials, and 2 to 4% with semicore ones, which free the next s and p shells. With either they were about 4% too small at O, and 3% too large at H. In four cells of amorphous InGaZnO₄, semicore potentials raised In's by 10%, Ga's by 9% and Zn's by 4%. No value here is corrected for that. In five defects' cells with the usual potentials, a cutoff of 600 eV or four k-points moved an element's in r²SCAN by under 1% on average. No larger cell was tried, and no second code has repeated a film.", "lab_check": "Against seven measured couplings of Zn, Ga and O in crystalline oxides and hydroxides, r²SCAN's median miss was 20%, which misses our bar of 15%, LAK's 20% and HSE06's 18%. r²SCAN's were 20 to 26% too small at three Ga, 43% at the one Zn, and up to 17% too large at three O. With semicore potentials, which we tried afterwards, its median miss was 18%. We found none at In or H, or in a film.", "series": "Quadrupole couplings: single H atoms in oxygen vacancies in amorphous In–Ga–Zn oxide (In:Ga:Zn = 4:1:1)", "cell": {"name": "cell 7, site 169", "atoms_with_no_defect": "In48 Ga12 Zn12 O102", "side_Å": 13.24, "film's_density_g/cm³": 6.37}, "charge": "−1", "hydrogen_is": "H on metal", "metals_about_the_vacant_site_in_the_perfect_film": "In4", "atoms_within_4_Å_of_the_defect_or_described_below,_by_their_numbers_in_this_cell,_xyz_in_Å": "the vacant site: 0.49 -2.65 2.94; H 173: 0.00 0.00 0.00; In 29: 0.23 -3.24 4.53; In 1: -1.75 0.01 -0.39; In 45: -0.98 -1.70 2.27; In 34: 2.24 -2.72 1.95; O 122: 0.37 -2.38 0.84; In 20: 2.09 -0.34 -0.50; Ga 52: -0.31 1.82 1.60; O 94: 1.43 1.83 1.02; O 82: -1.89 1.96 0.56; O 154: -0.60 0.39 2.76; O 149: -1.32 0.97 -2.34; O 107: 3.25 -2.90 3.80; O 87: 1.96 1.37 -1.73; O 151: 1.45 -1.63 -2.04; O 138: -1.47 -4.60 4.15; O 95: 2.56 -0.69 1.48; O 160: 2.41 -4.93 2.28; O 167: -2.00 -1.90 -1.34; In 33: -0.06 -2.83 -1.29; O 132: -2.76 -1.00 1.17; O 152: -2.70 -2.00 3.65; O 120: -2.15 -3.84 1.18; O 108: 1.53 -4.60 5.52; In 24: 0.51 1.23 -3.21; O 125: -0.72 -2.38 6.24; Zn 69: 1.91 2.90 -0.56; Zn 60: 1.18 -6.26 2.67; Ga 50: -1.02 -5.14 0.51; O 110: 1.19 0.02 5.64; In 47: 2.89 1.15 2.39; In 46: -3.20 -4.01 3.04; O 129: -3.59 0.39 -1.55; O 131: 3.22 -3.19 0.14", "about_this_form": ["A wider search in r²SCAN has since found a lower form at this site and charge.", "Its H is bonded as at charge +1, and metals nearby trap the two further electrons. Except in Ga-rich films with no In, such forms nearly always lie over their site's form at +1 in HSE06, even with the Fermi level at the conduction edge."], "nuclei": [{"nucleus": "²H of atom 173", "is": "an H on metal", "neighbours_(and_how_many_O_each_metal_has)": "In at 1.80 Å (5 O), In at 2.18 Å (4 O); nearest O at 2.54 and 2.55 Å", "C_Q_MHz": {"r²SCAN": 0.059, "LAK": 0.061, "HSE06": 0.06}, "η": {"r²SCAN": 0.2, "LAK": 0.2, "HSE06": 0.2}}, {"nucleus": "¹⁷O of atom 122", "is": "the most changed O within 4 Å", "neighbours_(and_how_many_O_each_metal_has)": "In at 2.08 Å (4 O), In at 2.19 Å (5 O), In at 2.22 Å (5 O)", "from_the_defect_Å": 2.12, "in_the_perfect_film": "In at 2.13 Å (6 O), In at 2.18 Å (6 O), In at 2.26 Å (5 O), In at 2.32 Å (6 O)", "moved_from_there_Å": 1.55, "in_the_perfect_film_in_r²SCAN": {"C_Q_MHz": 2.28, "η": 0.7}, "C_Q_MHz": {"r²SCAN": 5.89, "LAK": 5.5, "HSE06": 6.1}, "η": {"r²SCAN": 0.17, "LAK": 0.15, "HSE06": 0.15}}, {"nucleus": "¹¹⁵In of atom 1", "is": "the nearest metal to an H on metal", "neighbours": "O at 2.12, 2.15, 2.18, 2.21 and 2.22 Å; H at 1.80 Å; nearest metal In at 3.00 Å", "from_the_defect_Å": 1.8, "in_the_perfect_film": "O at 2.10, 2.13, 2.14, 2.16, 2.19 and 2.21 Å; nearest metal In at 2.97 Å", "moved_from_there_Å": 0.13, "in_the_perfect_film_in_r²SCAN": {"C_Q_MHz": -102, "η": 0.57}, "C_Q_MHz": {"r²SCAN": -161, "LAK": -161, "HSE06": -167}, "η": {"r²SCAN": 0.23, "LAK": 0.22, "HSE06": 0.23}}, {"nucleus": "¹¹⁵In of atom 29", "is": "a metal with a share of the trapped electrons", "neighbours": "O at 2.12, 2.15 and 2.21 Å; nearest metal In at 2.99 Å", "from_the_defect_Å": 1.71, "in_the_perfect_film": "O at 2.03, 2.05, 2.07 and 2.10 Å; nearest metal Ga at 3.38 Å", "moved_from_there_Å": 0.3, "s_electrons_gained_in_r²SCAN": 0.16, "in_the_perfect_film_in_r²SCAN": {"C_Q_MHz": 201, "η": 0.64}, "C_Q_MHz": {"r²SCAN": -277, "LAK": -294, "HSE06": -296}, "η": {"r²SCAN": 0.62, "LAK": 0.57, "HSE06": 0.59}}, {"nucleus": "¹¹⁵In of atom 45", "is": "a metal with a share of the trapped electrons", "neighbours": "O at 2.08, 2.18, 2.21 and 2.23 Å; nearest metal In at 2.99 Å", "from_the_defect_Å": 1.88, "in_the_perfect_film": "O at 2.06, 2.17, 2.18, 2.21, 2.22 and 2.44 Å; nearest metal In at 3.06 Å", "moved_from_there_Å": 0.26, "s_electrons_gained_in_r²SCAN": 0.07, "in_the_perfect_film_in_r²SCAN": {"C_Q_MHz": 170, "η": 0.98}, "C_Q_MHz": {"r²SCAN": -200, "LAK": -193, "HSE06": -212}, "η": {"r²SCAN": 0.85, "LAK": 0.96, "HSE06": 0.87}}], "other_atoms_within_4_Å": {"columns": "the atom (and its neighbours), its distance from the defect in Å, C_Q in MHz in the perfect film in r²SCAN, the same here in r²SCAN, LAK and HSE06, and η here in r²SCAN", "rows": ["In 34 (5 O) 2.01 188 167 165 175 0.89", "In 20 (4 O and 1 H, was 6 O) 2.18 -253 -259 -258 -277 0.28", "Ga 52 (4 O) 2.44 13.2 14.6 14.7 15.0 0.54", "O 94 (InGaZn, was In2GaZn) 2.54 -3.89 4.76 4.52 4.89 0.79", "O 82 (In2Ga2) 2.78 4.58 4.20 3.88 4.41 0.64", "O 154 (In2Ga) 2.85 5.73 5.74 5.24 6.06 0.22", "O 149 (In4) 2.86 2.65 -2.69 -2.46 -2.90 0.95", "O 107 (In3) 2.90 3.91 4.34 3.93 4.66 0.55", "O 87 (In2Zn) 2.95 3.69 3.88 3.60 4.05 0.27", "O 151 (In2Zn) 2.99 5.35 5.61 5.17 5.88 0.30", "O 138 (In2Ga) 3.01 5.39 5.15 4.73 5.42 0.41", "O 95 (In3) 3.04 5.64 5.64 5.21 5.94 0.23", "O 160 (In3Zn, was In2Zn) 3.06 4.12 3.30 3.09 3.47 0.68", "O 167 (In4) 3.07 2.65 2.49 2.45 2.54 0.61", "In 33 (5 O) 3.10 -184 133 128 138 0.44", "O 132 (In4) 3.17 -2.11 -2.24 -2.09 -2.34 0.70", "O 152 (In4) 3.34 2.01 1.61 1.52 1.64 0.80", "O 120 (In2Ga, was In3Ga) 3.39 -2.59 -3.72 -3.51 -3.89 0.97", "O 108 (In4) 3.39 -3.13 -2.61 -2.44 -2.74 0.68", "In 24 (5 O) 3.48 298 284 281 298 0.41", "O 125 (In4) 3.52 3.02 2.56 2.33 2.69 0.67", "Zn 69 (4 O) 3.52 -15.2 -13.5 -13.6 -13.8 0.98", "Zn 60 (4 O) 3.68 -26.7 -25.6 -25.9 -27.0 0.26", "Ga 50 (4 O) 3.79 6.8 11.2 11.3 11.7 0.40", "O 110 (In3) 3.86 3.56 3.62 3.34 3.84 0.32", "In 47 (5 O) 3.92 -138 -150 -147 -159 0.06", "In 46 (5 O) 3.93 291 256 252 270 0.83", "O 129 (In4) 3.94 -1.97 -1.74 -1.60 -1.88 0.80", "O 131 (In3) 3.95 4.69 4.57 4.13 4.88 0.53"]}, "run_times": ["r²SCAN ground state, with core levels and field gradients, in VASP, 2 runs (174 atoms): 529 to 630 s each on 16 vCPUs (Intel Xeon).", "LAK ground state, with core levels and field gradients, in VASP (174 atoms): 823 s on 16 vCPUs (AMD EPYC).", "HSE06 ground state, with core levels and field gradients, in VASP (174 atoms): 3,102 s on 16 vCPUs (AMD EPYC)."]}